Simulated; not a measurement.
{"formula": "RuAl5", "space_group": "I4/mcm", "property": "Bader charges", "method": {"name": "r²SCAN, with Bader's analysis of the density", "program": "our DFT code", "known_error": "In our tests on over 100 crystals, our DFT code's and VASP's mean charges of an element differed by 0.01 e in the median, and by about 0.3 e at most, in perchlorates, where our DFT code's match a calculation with all the electrons."}, "notes": ["Sites are numbered by element in the order of the structure's list, and are given only where an element's atoms differ by 0.05 e or more.", "A Bader charge is not an oxidation state: in a salt it's usually smaller, and in an alloy it also counts how the atoms share the space.", "Our own script averages the atoms' charges, and gives any maximum of the density on a bond between two like atoms of a non-metal or metalloid to those atoms.", "Electrons between the atoms, as in an electride, count as an atom's unless the density has a maximum there."], "structure": {"cell": {"a": 6.396, "c": 9.699}, "sites": [["Ru", "4a", 0, 0, 0.25], ["Al", "4c", 0, 0, 0], ["Al", "16l", 0.1541, 0.6541, 0.1467]], "relaxed_in": "r²SCAN", "starting_structure": "a calculated one from the Alexandria database"}, "values": {"mean_charges_e": {"Ru": -5.36, "Al": 1.07}, "charges_of_unlike_sites_e": {"Al1": 1.56, "Al2": 0.95}, "mean_basin_volumes_Å3": {"Ru": 38.8, "Al": 12.1}}, "ground_state": {"method": "r²SCAN", "program": "our DFT code", "energy_above_hull_meV_per_atom": 59, "magnetic_order": "none"}, "run_times": {"this_property": ["Our DFT code, r²SCAN single point with Bader charges (12 atoms, 432 k-points): 27 s on 4 vCPUs (AMD EPYC)."]}}